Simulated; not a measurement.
{"formula": "Sr2Mg2Bi3", "space_group": "C2/m", "property": "band gap under pressure", "method": {"name": "r²SCAN+rVV10, from cells of slightly less and more volume with the shape and atoms relaxed, at 0 K", "program": "dft", "known_error": "In our tests of r²SCAN on nine mostly stiff crystals without moments, the gap's dE/d ln V was on average 1.0 eV from the measured one and its dE/dP 7 meV per GPa, though a soft crystal's error per GPa can be many times that."}, "notes": ["The remaining notes are on the crystal's structure and ground state.", "The ground state's two gaps alone don't show whether spin–orbit coupling has inverted the bands.", "Without spin–orbit coupling, the gap in r²SCAN+rVV10 of a compound of Pb, Bi or Po can be far wider than the real one, as it is in PbTe and Bi₂Te₃.", "With spin–orbit coupling a gap in r²SCAN+rVV10 is usually too narrow, unless the bands are inverted, so it needn't be nearer the real one than the gap without."], "caution": "Some of these results are doubtful; see the notes after them.", "values": {"gap_slope_with_pressure_meV_per_GPa": 31.6, "gap_slope_with_log_volume_eV": -1.12, "least_direct_gap_slope_with_log_volume_eV": -0.82, "hydrostatic_bulk_modulus_GPa": 35.5}, "structure": {"cell": {"a": 17.632, "b": 4.819, "c": 13.304, "beta": 125.75}, "sites": [["Sr", "4i", 0.1046, 0, 0.4544], ["Sr", "4i", 0.2348, 0, 0.8332], ["Mg", "4i", 0.0854, 0, 0.1576], ["Mg", "4i", 0.4587, 0, 0.1839], ["Bi", "4i", 0.1217, 0, 0.9691], ["Bi", "4i", 0.3408, 0, 0.6847], ["Bi", "4i", 0.4122, 0, 0.3682]], "relaxed_in": "r²SCAN+rVV10", "starting_structure": "a calculated one from the Alexandria database"}, "ground_state": {"method": "r²SCAN+rVV10", "program": "dft", "energy_above_hull_meV_per_atom": 14, "band_gap_eV": 0.33, "band_gap_with_spin_orbit_eV": 0.07, "magnetic_order": "none"}, "notes_on_the_results": {"notes": ["With 1% less and more volume (steps of 0.01 in ln V), and the shape and atoms relaxed, the pressure changes by +0.36 and −0.35 GPa, which is a bulk modulus of 35.5 GPa. Each 1% of volume changes a by 0.37%, b by 0.27% and c by 0.31%, and the angles too.", "The r²SCAN+rVV10 gap changes by +11 meV when squeezed and by −12 meV when stretched, so dE/d ln V is −1.12 eV and dE/dP is 31.6 meV per GPa.", "The least direct gap changes by +8 meV when squeezed and by −9 meV when stretched, so its dE/d ln V is −0.82 eV and its dE/dP is 23.2 meV per GPa.", "A slope of under 1 eV in the volume is within the method's error, so even its sign is unsure.", "Spin–orbit coupling more than halves the gap in r²SCAN+rVV10, so these values, which leave it out, may be far off."]}, "run_times": {"this_property": ["r²SCAN+rVV10 relaxation in a fixed cell, 7 runs (14 atoms, 108 k-points): from 8 s (1 step) to 45 s (5 steps) on 16 vCPUs, summing to 3.8 min.", "r²SCAN+rVV10 single point with band energies, 3 runs (14 atoms, 81 k-points, bands at 30 k-points): 11 to 21 s each on 16 vCPUs (Intel Xeon), summing to 52 s.", "Together these used 74 vCPU-minutes."]}}